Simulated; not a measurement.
{"formula": "FeNi6Pd", "space_group": "P4/mmm", "property": "relaxed structure and formation energy", "method": {"name": "r²SCAN", "program": "dft", "known_error": "On magnetic metals in our tests, it missed measured formation enthalpies by 0.08 eV per atom and volumes by 2% on average. Its competing phases and elements may have used any of our builds. Put on one zero, their energies agreed within 0.13 meV per atom in nine of ten, but about one magnetic run in fifty ended in another state."}, "notes": ["A learned potential took the relaxation's first steps, and DFT finished it. No distortion of lower symmetry was looked for, except any that an order of spins or orbitals brings, so the crystal may be unstable against one.", "The hull is built from a list of measured and predicted phases of these elements, in the same method. Most of those were relaxed by a learned potential and then loosely by DFT, which in a few left the potential's cell as it was.", "In our tests the cohesive energies of 22 transition metals missed by 0.4 eV per atom on average, and a compound carries its elements' errors in proportion.", "The states at the Fermi level are averaged over about 0.1 eV.", "A label such as Ni1 counts that element's sites, in the structure's order.", "The formation energy is relative to ferromagnetic bcc Fe, ferromagnetic fcc Ni and fcc Pd (ferromagnetic in r²SCAN, unlike the real metal; the moments lower that metal by about 10 meV per Pd atom).", "Our list of phases has no other structure of this formula, so none was compared.", "r²SCAN puts the magnetic metals Cr, Fe and Co too low in energy beside many of their compounds, so one that has been made can seem unstable, most of all where that element is among its competing phases. In our tests, the formation energies of CoSb, Co₂P, Zr₂Co, HfCo₂, FeGe, FeSi and Cr₃Si lay about 0.1 to 0.2 eV per atom above measured ones, but those of Pt's alloys with Cr or Fe (CrPt₃, FePt, FePt₃ and Fe₃Pt) lay about as far below.", "r²SCAN can give a metal moments that are too large, or that the real one lacks, and can choose the wrong order."], "values": {"formation_energy_eV_per_atom": -0.041, "energy_above_hull_meV_per_atom": 36, "cohesive_energy_eV_per_atom": 4.63, "band_gap_eV": 0.0, "states_at_fermi_level_per_eV_per_atom": 0.81, "unenhanced_sommerfeld_coefficient_mJ_per_K2_per_mol_of_atoms": 1.91, "density_g_per_cm3": 9.47, "volume_Å3_per_atom": 11.27, "magnetic_order": "ferromagnetic", "kind_of_order_is_decided_in_this_method": true, "net_moment_μB_per_formula_unit": 7.51, "dimensions_of_bonding": 3, "is_polar": false, "nearest_neighbours_Å": {"Fe–Ni": 2.46, "Ni–Ni": 2.46, "Ni–Pd": 2.52}, "neighbours": {"Fe": "12 Ni (8 at 2.46 and 4 at 2.52 Å) [cuboctahedron]", "Ni1": "8 Ni at 2.46 Å and 4 Fe at 2.52 Å [cuboctahedron]", "Ni2": "4 Pd at 2.52 Å and 8 Ni at 2.57 Å [cuboctahedron]", "Ni3": "2 Fe at 2.46 Å, 8 Ni (2 at 2.46, 4 at 2.52 and 2 at 2.57 Å) and 2 Pd at 2.57 Å [cuboctahedron]", "Pd": "12 Ni (4 at 2.52 and 8 at 2.57 Å) [cuboctahedron]"}, "shortest_distances_of_other_pairs_Å": {"Fe–Pd": 3.55, "Fe–Fe": 3.57, "Pd–Pd": 3.57}, "lowest_mixture_of_other_formulas": [{"formula": "FeNi8", "space_group": "I4/mmm", "share_of_atoms": 0.787, "formation_energy_eV_per_atom": -0.06, "structure_is_from": "Alexandria"}, {"formula": "FeNiPd4", "space_group": "Cmmm", "share_of_atoms": 0.188, "formation_energy_eV_per_atom": -0.137, "structure_is_by_analogy": true}, {"formula": "FeNi3", "space_group": "Pm-3m", "share_of_atoms": 0.025, "formation_energy_eV_per_atom": -0.13, "structure_is_from": "the Materials Project"}], "energy_above_that_mixture_meV_per_atom": 36}, "structure": {"cell": {"a": 3.566, "c": 7.092}, "sites": [["Fe", "1a", 0, 0, 0], ["Ni", "1c", 0.5, 0.5, 0], ["Ni", "1d", 0.5, 0.5, 0.5], ["Ni", "4i", 0, 0.5, 0.2398], ["Pd", "1b", 0, 0, 0.5]], "relaxed_in": "r²SCAN", "before_relaxation": {"source": "a calculated one from the Alexandria database", "space_group": "P4/mmm", "cell": {"a": 3.598, "c": 7.186}, "sites": [["Fe", "1a", 0, 0, 0], ["Ni", "1c", 0.5, 0.5, 0], ["Ni", "1d", 0.5, 0.5, 0.5], ["Ni", "4i", 0, 0.5, 0.2393], ["Pd", "1b", 0, 0, 0.5]]}}, "run_times": {"relaxation_and_ground_state": ["The learned potential PET-OMat, first guess at the structure, which DFT may not use (8 atoms): 9 s on 4 vCPUs (AMD EPYC).", "r²SCAN single point, 9 runs: from 7 s (8 atoms, 100 k-points, spin-polarised) to 51 s (16 atoms, 243 k-points, spin-polarised, light settings) on 4 vCPUs (AMD EPYC), summing to 3.7 min.", "r²SCAN single point, 4 runs (spin-polarised): from 21 s (16 atoms, 484 k-points) to 28 s (32 atoms, 128 k-points, light settings) on 16 vCPUs (AMD EPYC), summing to 94 s.", "r²SCAN relaxation, 2 runs (spin-polarised): 9 s (8 atoms, 432 k-points, 5 steps) and 19 s (16 atoms, 256 k-points, 4 steps) on 16 vCPUs (AMD EPYC).", "r²SCAN single point with band energies (8 atoms, 968 k-points, bands at 234 k-points, spin-polarised): 20 s on 16 vCPUs (AMD EPYC).", "Together these used 53 vCPU-minutes."]}}